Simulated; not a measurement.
{"property": "adsorption energy", "adsorbate": "HfCl4", "adsorbate_name": "hafnium tetrachloride", "adsorbate_formula": "Cl4Hf", "surface": "bare β-Ga₂O₃(010)", "series": ["Adsorption of compounds of Hf on bare β-Ga₂O₃(010), changing the ligands", "Adsorption of the compounds MCl4 on bare β-Ga₂O₃(010), changing the central atom M", "Adsorption of HfCl4 on bare oxides, changing the oxide", "Adsorption of HfCl4 on β-Ga₂O₃(010), changing how the surface is ended"], "definition": "The energy of the slab with one adsorbate, less those of the relaxed clean slab and the free adsorbate, so that a negative one means binding. It has no zero-point, thermal or spin–orbit term.", "method": "Plane-wave PAW DFT, with a dipole correction and Gaussian smearing of 0.01 eV, extrapolated to none. r²SCAN+rVV10 relaxed the slabs at a cutoff of 570 eV with the Γ point. rev-vdW-DF2, RPBE-D3, HSE06-D3 and ωB97M-V are self-consistent single points on those structures, at 510 eV (570 for ωB97M-V). D3 is the dftd3 library's, with zero damping for RPBE and Becke–Johnson damping for HSE06. The free adsorbate is in a box, at Γ. The DFT code's cutoffs are the middle of a smooth edge, and its single points have its search for lower electronic states. The slab's runs have no spin, and that with the adsorbate was tested for a magnetic state.", "slab": "The slab was cut from the bulk crystal, with 6 planes, of which the lowest 2 are held. Its back is bare and relaxed. Its cell has 48 Ga and 72 O, and one adsorbate on one side, which is 0.73 per nm².", "search": "The learned potential PET-MAD with D3 and another learned potential proposed poses from 208 starts and 48 further moves. DFT took a few steps in 13 trials, and went on to relax 5. The search was for the whole molecule, and didn't look for its reactions, whose products may lie much lower. Starts were put in contact, so a barrier may lie between the gas and a structure here.", "known_errors": "Against 25 measured energies of small molecules on bare MgO, TiO₂ and ZnO, r²SCAN+rVV10 passed our check. It missed them by 0.12 eV on average (20% of their mean), always binding too strongly, and changes between like cases by 0.08 eV (23%). The other methods' errors in the energies were 9% in rev-vdW-DF2, 17% in RPBE-D3, 24% in HSE06-D3 and 19% in ωB97M-V. None of those adsorbates had Cl or Hf, so this case counts as unchecked. In 76 adsorptions of molecules on silicon and, less often, its oxide and nitride, mostly weak ones, the mean differences from our values corrected to CCSD(T) were 8% (0.05 eV) for r²SCAN+rVV10, 10% for rev-vdW-DF2, 12% for ωB97M-V, 15% for RPBE-D3 and 17% for HSE06-D3. In 70 random cases, two searches that were at least as thorough as this one differed by over 0.05 eV in five (by up to 1.2 eV, or about 50%), and in a sixth only one of them found a minimum with the molecule whole. So a lower structure is missed in a few per cent or more. In 25 cases, 1.3 to 2 times the area moved the energy by 0.02 eV on average (1%), and 0.19 at most. In 27 cases on nine crystalline faces, a slab half as thick again moved it by 0.01 eV on average (1%) and 0.08 at most, but on rutile TiO₂(110) the thickness moved it by up to 0.3 eV (12%).", "notes": ["The energies here count from a higher, metastable form."], "adsorption_energy_eV": {"r²SCAN+rVV10": -3.89, "rev-vdW-DF2": -3.36, "RPBE-D3": -2.99, "HSE06-D3": -4.04, "ωB97M-V": -4.02}, "agreement": "The 5 functionals agree on the sign. They span 1.05 eV, or 27% of r²SCAN+rVV10's value.", "lower_product_from_another_start": {"about": "So in r²SCAN+rVV10 the whole adsorbate is at best metastable. The barrier to this wasn't calculated and may be high, and other products may lie lower.", "binding": "It is split into Cl3Hf (bonded to the surface's Ga and O) and Cl (bonded to the surface's Ga). Within the adsorbate 1 Hf–Cl bond opened. Within the slab 3 Ga–O bonds opened and 3 Ga–O bonds formed.", "energy_from_the_same_zero_eV": {"r²SCAN+rVV10": -4.47, "rev-vdW-DF2": -3.88, "RPBE-D3": -3.49, "HSE06-D3": -4.68, "ωB97M-V": -4.57}}, "in_r²SCAN+rVV10": {"geometry": {"about": "A bond here is a distance within 0.4 Å of the sum of two covalent radii, or 0.3 Å with H.", "binding": "Its Hf is bonded to 2 O of the surface; 1 of its Cl is bonded to 1 Ga of the surface; 1 of its Cl is bonded to 2 Ga of the surface. Within the slab 1 Ga–O bond opened.", "bonds_to_the_surface": {"adsorbate Hf (which had bonds to 4 Cl) to surface O (which had bonds to 2 Ga)": {"ang": [2.06], "bond_index_ICOBI": [0.63]}, "adsorbate Hf (which had bonds to 4 Cl) to surface O (which had bonds to 3 Ga)": {"ang": [2.1], "bond_index_ICOBI": [0.6]}, "adsorbate Cl (which had bonds to 1 Hf) to surface Ga (which had bonds to 3 O)": {"ang": [2.27, 2.42, 2.51], "bond_index_ICOBI": [0.67, 0.45, 0.4]}}, "height_of_its_lowest_Cl_over_the_outermost_O_ang": 1.47, "its_most_changed_bonds_free_and_adsorbed_ang": {"Hf–Cl": [[2.3, 2.677], [2.3, 2.64], [2.3, 2.361], [2.3, 2.307]]}, "largest_move_in_the_slab_but_for_H_ang": {"O": 0.62}, "shortest_distance_to_its_periodic_images_ang": 7.54}, "parts_of_the_energy_eV": {"straining_the_slab": 1.84, "straining_the_adsorbate": 2.92, "joining_the_two_in_those_shapes": -8.65}, "rVV10's_term_within_the_whole_eV": -0.56, "bader_charges_e": {"net_on_the_adsorbate's_atoms": 0.11, "at_its_closest_bonds_before_and_after": {"surface O (which had bonds to 2 Ga)": [-1.24, -1.33], "adsorbate Hf (which had bonds to 4 Cl)": [2.39, 2.54], "surface O (which had bonds to 3 Ga)": [-1.25, -1.32], "adsorbate Cl (which had bonds to 1 Hf)": [-0.6, -0.6]}}, "dipole_of_the_free_adsorbate_debye": 0.01, "shift_of_the_vacuum_level_on_adsorption_eV": 0.44, "vibrations": {"about": "Harmonic and unscaled. The slab is fixed but for atoms bonded to the adsorbate (unless 6.5 or more times as heavy as their partner), so some modes are partly the slab's. The zero-point change is with all of it fixed. The adsorbed list has only modes with over 12% of their kinetic energy on the adsorbate, so it may lack the Hf–O stretching against the surface, in which mostly the slab's lighter atom moves. Modes against the surface are rough, and those under 100 cm⁻¹ aren't listed.", "free_per_cm": [398, 396, 396, 383, 103, 103, 103, 103, 103], "adsorbed_per_cm": [391, 357, 342, 261, 259, 240, 237, 177, 167, 153, 151, 144, 135, 106, 102], "change_of_zero_point_energy_on_adsorption_eV": 0.04}, "other_relaxed_structures": [{"binding": "Its Hf is bonded to 2 O of the surface; 3 of its Cl are each bonded to 1 Ga of the surface. Within the slab 1 Ga–O bond formed.", "closest_bonds": ["adsorbate Hf (which had bonds to 4 Cl) to surface O (which had bonds to 2 Ga), 1.99 Å", "adsorbate Hf (which had bonds to 4 Cl) to surface O (which had bonds to 3 Ga), 2.13 Å"], "energy_from_the_same_zero_eV": -3.74}], "structure": {"about": "In Å, from the slab's nearest atom, with z along the outward normal.", "cell_ang": [[11.595, 0.0, 0.0], [-2.913, 11.854, 0.0], [0.0, 0.0, 29.0]], "adsorbate": ["Hf 1.00 0.20 1.80", "Cl 2.51 -1.95 1.55", "Cl -1.26 -1.17 2.21", "Cl 1.39 -0.26 4.08", "Cl 0.59 2.44 2.14"], "nearest_atoms_of_the_slab": ["O 0.00 0.00 0.00", "O 2.65 0.67 0.58", "Ga -1.74 -0.70 0.04", "Ga 1.24 -3.12 -0.15", "Ga 3.97 -0.62 0.02", "O 2.68 -4.22 -0.11", "O -0.34 4.12 0.00", "Ga 2.62 2.36 -0.26", "O 3.85 -1.79 -1.41", "O 2.55 4.10 0.06", "O -3.23 0.35 0.01", "O 1.22 -1.90 -1.55", "O -0.36 -3.77 0.10", "Ga 0.91 0.00 -1.67", "O 5.32 -3.84 0.06", "O -1.80 -1.83 -1.41", "Ga -0.33 3.07 -1.45", "O 1.21 1.94 -1.53", "Ga 4.15 -3.76 -1.38"]}}, "orbital_levels_from_the_vacuum_eV": {"about": "A thin slab's edges differ from a thick crystal's, and may be those of either face. An empty level within 1.2 eV of the vacuum is left out.", "r²SCAN+rVV10": {"clean_slab_over_the_whole_zone": {"highest_filled": -6.41, "lowest_empty": -4.49}, "free_adsorbate": {"highest_filled": -8.66, "lowest_empty": -2.77}, "with_the_adsorbate_on_the_mesh": {"highest_filled": -6.83, "lowest_empty": -4.86, "shares_of_those_on_the_adsorbate": [0.0, 0.02]}}, "HSE06": {"clean_slab_over_the_whole_zone": {"highest_filled": -7.19, "lowest_empty": -4.08}, "free_adsorbate": {"highest_filled": -9.29, "lowest_empty": -2.47}, "with_the_adsorbate_on_the_mesh": {"highest_filled": -7.64, "lowest_empty": -4.5, "shares_of_those_on_the_adsorbate": [0.0, 0.02]}}}, "runs_below": "They are those on the slab with its adsorbate, and any that ran out of memory. The references' had like inputs, and are left out with their warnings. The first steps were stopped after six on purpose, which the DFT code can call a failure.", "run_times": ["relaxations with a learned potential, and not DFT (125 atoms): 21 s on one shared H100.", "search for poses with the learned potential PET-MAD-S 1.6.0 and D3 (125 atoms): 790 s on 16 vCPUs (Intel Xeon).", "r²SCAN+rVV10 first steps from several poses in the DFT code, 4 runs (125 atoms): 188 to 441 s each on 8 vCPUs (AMD EPYC).", "r²SCAN+rVV10 relaxation, 2 runs (125 atoms): 101 to 152 s each on 8 vCPUs (AMD EPYC).", "r²SCAN+rVV10 forces at displaced structures, for vibrations, in the DFT code (125 atoms): 3,657 s on 8 vCPUs (Intel Xeon).", "r²SCAN+rVV10 single point, 3 runs (125 atoms): 215 to 369 s each on 8 vCPUs (AMD EPYC).", "rev-vdW-DF2 and RPBE single points, 2 runs (125 atoms): 52 to 62 s each on 8 vCPUs (AMD EPYC, Intel Xeon).", "HSE06 single point, 2 runs (125 atoms): 15 to 17 s each on one H200.", "ωB97M-V single point, 2 runs (125 atoms): 27 to 30 s each on one H200."]}